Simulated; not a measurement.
{"formula": "BaGa2Te2Se2", "space_group": "Cccm", "property": "shifts of the vibrations at Γ with pressure", "method": {"name": "harmonic modes at Γ, from force constants by displacements in r²SCAN+rVV10, in cells with 2% less and more volume, with the shape and atoms relaxed", "program": "The DFT code, with our own scripts for the modes and their slopes", "known_error": "In our tests on 14 insulators without moments, half of 62 measured slopes, all under 10 cm⁻¹ per GPa, were met within 0.4, and nine in ten within 1.1."}, "notes": ["A Grüneisen parameter is −d ln ν/d ln V, and a slope is that times the frequency over the bulk modulus, both at zero pressure and 0 K.", "Under 50 cm⁻¹ neither a Grüneisen parameter nor a slope counts as a value, since a small error in the forces can change them much.", "In our tests, two codes' Grüneisen parameters differed by up to 0.15 for lines above 170 cm⁻¹, and mostly by up to 0.4 for those from 90 to 150, and none under 90 was compared. For a line near 90 cm⁻¹ that pressure softens fast, they were −5.9 and −4.4.", "Polar modes are taken at their transverse frequencies.", "The values leave out spin–orbit coupling.", "The remaining notes are on the crystal's structure and ground state.", "The gap in r²SCAN+rVV10 is typically 20 to 30% too narrow, by our tests.", "With spin–orbit coupling a gap in r²SCAN+rVV10 is usually too narrow, so it needn't be nearer the real one than the gap without."], "values": {"highest_mode_slope_cm-1_per_GPa": 4.2, "highest_mode_gruneisen_parameter": 0.45, "least_gruneisen_parameter_of_modes_from_50_cm-1": -0.2, "modes": [{"frequency_cm-1": 26, "symmetry": "B3g", "allowed_in": "Raman", "gruneisen_parameter": null, "slope_cm-1_per_GPa": null, "kinetic_energy_and_motion": "Ba 56%, Te 36%"}, {"frequency_cm-1": 35, "symmetry": "B3u", "allowed_in": "infrared", "gruneisen_parameter": null, "slope_cm-1_per_GPa": null, "kinetic_energy_and_motion": "Te 45%, Ba 26%, Se 17%"}, {"frequency_cm-1": 39, "symmetry": "B2g", "allowed_in": "Raman", "gruneisen_parameter": null, "slope_cm-1_per_GPa": null, "kinetic_energy_and_motion": "Te 64%, Ba 33%"}, {"frequency_cm-1": 45, "symmetry": "B2u", "allowed_in": "infrared", "gruneisen_parameter": null, "slope_cm-1_per_GPa": null, "kinetic_energy_and_motion": "Te 43%, Ga 28%, Se 28%"}, {"frequency_cm-1": 57, "symmetry": "B3u", "allowed_in": "infrared", "gruneisen_parameter": 0.6, "slope_cm-1_per_GPa": 1.2, "kinetic_energy_and_motion": "Se 35%, Ba 32%, Ga 30%"}, {"frequency_cm-1": 57, "symmetry": "Au", "allowed_in": "neither Raman nor infrared", "gruneisen_parameter": 2.0, "slope_cm-1_per_GPa": 4.1, "kinetic_energy_and_motion": "Te 60%, Ga 31%"}, {"frequency_cm-1": 58, "symmetry": "B3g", "allowed_in": "Raman", "gruneisen_parameter": -0.2, "slope_cm-1_per_GPa": -0.4, "kinetic_energy_and_motion": "Te 62%, Ga 22%, Ba 15%"}, {"frequency_cm-1": 69, "symmetry": "B1u", "allowed_in": "infrared", "gruneisen_parameter": 1.6, "slope_cm-1_per_GPa": 4.0, "kinetic_energy_and_motion": "Ba 64%, Te 24%"}, {"frequency_cm-1": 70, "symmetry": "B2g", "allowed_in": "Raman", "gruneisen_parameter": 0.1, "slope_cm-1_per_GPa": 0.2, "kinetic_energy_and_motion": "Te 56%, Ga 28%"}, {"frequency_cm-1": 75, "symmetry": "B2u", "allowed_in": "infrared", "gruneisen_parameter": 0.6, "slope_cm-1_per_GPa": 1.5, "kinetic_energy_and_motion": "Se 33%, Ba 29%, Ga 22%"}, {"frequency_cm-1": 75, "symmetry": "B1g", "allowed_in": "Raman", "gruneisen_parameter": 0.1, "slope_cm-1_per_GPa": 0.3, "kinetic_energy_and_motion": "Ba 39%, Se 32%, Ga 29%"}, {"frequency_cm-1": 85, "symmetry": "Ag", "allowed_in": "Raman", "gruneisen_parameter": 0.0, "slope_cm-1_per_GPa": -0.1, "kinetic_energy_and_motion": "Ga 52%, Se 48%"}, {"frequency_cm-1": 89, "symmetry": "B1g", "allowed_in": "Raman", "gruneisen_parameter": 1.5, "slope_cm-1_per_GPa": 4.7, "kinetic_energy_and_motion": "Ba 59%, Ga 24%, Se 17%"}, {"frequency_cm-1": 92, "symmetry": "B2g", "allowed_in": "Raman", "gruneisen_parameter": 1.6, "slope_cm-1_per_GPa": 5.1, "kinetic_energy_and_motion": "Se 91%"}, {"frequency_cm-1": 96, "symmetry": "B3g", "allowed_in": "Raman", "gruneisen_parameter": 2.3, "slope_cm-1_per_GPa": 7.7, "kinetic_energy_and_motion": "Se 76%, Ba 17%"}, {"frequency_cm-1": 106, "symmetry": "B3g", "allowed_in": "Raman", "gruneisen_parameter": 1.5, "slope_cm-1_per_GPa": 5.8, "kinetic_energy_and_motion": "Te 63%, Se 17%"}, {"frequency_cm-1": 109, "symmetry": "B3u", "allowed_in": "infrared", "gruneisen_parameter": 1.6, "slope_cm-1_per_GPa": 6.0, "kinetic_energy_and_motion": "Te 55%, Ba 22%, Se 16%"}, {"frequency_cm-1": 110, "symmetry": "Au", "allowed_in": "neither Raman nor infrared", "gruneisen_parameter": 1.0, "slope_cm-1_per_GPa": 4.0, "kinetic_energy_and_motion": "Se 87%"}, {"frequency_cm-1": 117, "symmetry": "B1u", "allowed_in": "infrared", "gruneisen_parameter": 1.5, "slope_cm-1_per_GPa": 6.3, "kinetic_energy_and_motion": "Se 74%, Ba 16%"}, {"frequency_cm-1": 118, "symmetry": "B2u", "allowed_in": "infrared", "gruneisen_parameter": 1.4, "slope_cm-1_per_GPa": 6.1, "kinetic_energy_and_motion": "Te 42%, Ba 36%, Se 17%"}, {"frequency_cm-1": 123, "symmetry": "B1g", "allowed_in": "Raman", "gruneisen_parameter": 0.2, "slope_cm-1_per_GPa": 0.8, "kinetic_energy_and_motion": "Te 73%, Ga 17%"}, {"frequency_cm-1": 124, "symmetry": "Ag", "allowed_in": "Raman", "gruneisen_parameter": 0.2, "slope_cm-1_per_GPa": 0.8, "kinetic_energy_and_motion": "Te 70%, Ga 20%"}, {"frequency_cm-1": 127, "symmetry": "B2g", "allowed_in": "Raman", "gruneisen_parameter": 2.1, "slope_cm-1_per_GPa": 9.7, "kinetic_energy_and_motion": "Ba 46%, Te 39%"}, {"frequency_cm-1": 144, "symmetry": "B3u", "allowed_in": "infrared", "gruneisen_parameter": 0.6, "slope_cm-1_per_GPa": 3.1, "kinetic_energy_and_motion": "Te 55%, Se 40%"}, {"frequency_cm-1": 151, "symmetry": "B2u", "allowed_in": "infrared", "gruneisen_parameter": 1.1, "slope_cm-1_per_GPa": 6.1, "kinetic_energy_and_motion": "Te 57%, Se 28%"}, {"frequency_cm-1": 173, "symmetry": "B3g", "allowed_in": "Raman", "gruneisen_parameter": 0.82, "slope_cm-1_per_GPa": 5.1, "kinetic_energy_and_motion": "Ga 66%, Te 33%"}, {"frequency_cm-1": 174, "symmetry": "Ag", "allowed_in": "Raman", "gruneisen_parameter": 0.31, "slope_cm-1_per_GPa": 1.9, "kinetic_energy_and_motion": "Se 63%, Te 24%"}, {"frequency_cm-1": 176, "symmetry": "B1g", "allowed_in": "Raman", "gruneisen_parameter": 0.32, "slope_cm-1_per_GPa": 2.0, "kinetic_energy_and_motion": "Se 67%, Te 21%"}, {"frequency_cm-1": 178, "symmetry": "B2g", "allowed_in": "Raman", "gruneisen_parameter": 0.9, "slope_cm-1_per_GPa": 5.7, "kinetic_energy_and_motion": "Ga 59%, Te 39%"}, {"frequency_cm-1": 198, "symmetry": "Ag", "allowed_in": "Raman", "gruneisen_parameter": 0.42, "slope_cm-1_per_GPa": 3.0, "kinetic_energy_and_motion": "Se 52%, Ga 48%; stretches Ga–Se"}, {"frequency_cm-1": 199, "symmetry": "B1g", "allowed_in": "Raman", "gruneisen_parameter": 0.46, "slope_cm-1_per_GPa": 3.3, "kinetic_energy_and_motion": "Se 52%, Ga 47%; stretches Ga–Se"}, {"frequency_cm-1": 202, "symmetry": "B3u", "allowed_in": "infrared", "gruneisen_parameter": 0.3, "slope_cm-1_per_GPa": 2.1, "kinetic_energy_and_motion": "Ga 66%, Se 30%; stretches Ga–Se"}, {"frequency_cm-1": 203, "symmetry": "B2u", "allowed_in": "infrared", "gruneisen_parameter": 0.26, "slope_cm-1_per_GPa": 1.9, "kinetic_energy_and_motion": "Ga 64%, Se 31%; stretches Ga–Se"}, {"frequency_cm-1": 207, "symmetry": "B1u", "allowed_in": "infrared", "gruneisen_parameter": 0.49, "slope_cm-1_per_GPa": 3.6, "kinetic_energy_and_motion": "Ga 70%, Te 30%"}, {"frequency_cm-1": 226, "symmetry": "Au", "allowed_in": "neither Raman nor infrared", "gruneisen_parameter": 0.43, "slope_cm-1_per_GPa": 3.5, "kinetic_energy_and_motion": "Ga 69%, Te 27%"}, {"frequency_cm-1": 244, "symmetry": "B2u", "allowed_in": "infrared", "gruneisen_parameter": 0.38, "slope_cm-1_per_GPa": 3.3, "kinetic_energy_and_motion": "Ga 58%, Se 41%; stretches Ga–Se"}, {"frequency_cm-1": 245, "symmetry": "B3u", "allowed_in": "infrared", "gruneisen_parameter": 0.36, "slope_cm-1_per_GPa": 3.1, "kinetic_energy_and_motion": "Ga 59%, Se 40%; stretches Ga–Se"}, {"frequency_cm-1": 265, "symmetry": "Ag", "allowed_in": "Raman", "gruneisen_parameter": 0.47, "slope_cm-1_per_GPa": 4.5, "kinetic_energy_and_motion": "Ga 68%, Se 26%; stretches Ga–Se"}, {"frequency_cm-1": 265, "symmetry": "B1g", "allowed_in": "Raman", "gruneisen_parameter": 0.45, "slope_cm-1_per_GPa": 4.2, "kinetic_energy_and_motion": "Ga 72%, Se 22%; stretches Ga–Se"}], "bulk_modulus_GPa": 28, "percent_change_of_axes_for_1_percent_of_volume": {"a": 0.2, "b": 0.39, "c": 0.41}}, "structure": {"cell": {"a": 6.545, "b": 11.786, "c": 11.665}, "sites": [["Ba", "4a", 0, 0, 0.25], ["Ga", "8l", 0.0122, 0.2593, 0], ["Te", "8k", 0.25, 0.25, 0.3297], ["Se", "8l", 0.2338, 0.0916, 0]], "relaxed_in": "r²SCAN+rVV10", "starting_structure": "a calculated one, made by putting other elements into a structure from the Materials Project or the Crystallography Open Database and relaxing it with the learned potential PET-OMat"}, "ground_state": {"method": "r²SCAN+rVV10", "program": "dft", "energy_above_hull_meV_per_atom": 19, "magnetic_order": "none"}, "notes_on_the_results": {"notes": ["A separate calculation of its harmonic spectrum, by frozen waves, found no imaginary mode at its own wavevectors."]}, "run_times": {"this_property": ["r²SCAN+rVV10 relaxation in a fixed cell, 6 runs (14 atoms, 108 k-points): from 11 s (1 step) to 25 s (5 steps) on 16 vCPUs (AMD EPYC), summing to 1.9 min.", "r²SCAN+rVV10 finite-difference Γ-point phonons with their ground state, 4 runs (14 atoms): from 2.5 min (48 k-points) to 16 min (240 k-points) on 16 vCPUs (Intel Xeon), summing to 43 min.", "Together these used 12 vCPU-hours."]}}